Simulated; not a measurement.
{"formula": "HoAgSe2", "space_group": "I4_1md", "property": "relaxed structure and formation energy", "method": {"name": "r²SCAN", "program": "our DFT code", "known_error": "On compounds of trivalent lanthanides with 4f in the core in our tests, it missed measured volumes by 1.5% and five formation enthalpies by 0.1 eV per atom on average. Its competing phases and elements may have used any of our builds. Put on one zero, their energies agreed within 0.13 meV per atom in nine of ten, but about one magnetic run in fifty ended in another state."}, "notes": ["A learned potential took the relaxation's first steps, and DFT finished it. No distortion of lower symmetry was looked for, except any that an order of spins or orbitals brings, so the crystal may be unstable against one.", "The hull is built from a list of measured and predicted phases of these elements, in the same method. Most of those were relaxed by a learned potential and then loosely by DFT, which in a few left the potential's cell as it was.", "A label such as Se1 counts that element's sites, in the structure's order.", "A real form can lie above another if it is made at high pressure or temperature. DFT can also misrank two forms, as r²SCAN puts rutile above anatase, and hcp Co above bcc.", "Ho is calculated as trivalent, with its 4f electrons held in the core, so their moment and levels are left out. Its PAW file is pslibrary's, regenerated with an added f projector that was set by agreement with VASP.", "Holding 4f in the core leaves false steps in formation energy from one lanthanide to the next. The energy above the hull mostly cancels these steps. A frozen 4f shell overstates the lanthanides' contraction. In our r²SCAN tests against measured cells, insulators' volumes were typically 2% too large with Pr or Nd and 1 to 2% too small with Dy to Tm, against 0.5% too large with Y, La or Lu.", "r²SCAN puts Cu's and Ag's filled d levels too high, so such a compound's gap is typically 0.6 to 1.1 eV too narrow, and can close."], "structure": {"cell": {"a": 5.634, "c": 12.289}, "sites": [["Ag", "4a", 0, 0, 0], ["Ho", "4a", 0, 0, 0.4646], ["Se", "4a", 0, 0, 0.2311], ["Se", "4a", 0, 0, 0.6946]], "relaxed_in": "r²SCAN", "before_relaxation": {"source": "a calculated one from the Materials Project", "space_group": "I4_1md", "cell": {"a": 5.608, "c": 12.306}, "sites": [["Ag", "4a", 0, 0, 0], ["Ho", "4a", 0, 0, 0.4599], ["Se", "4a", 0, 0, 0.227], ["Se", "4a", 0, 0, 0.6891]]}}, "values": {"formation_energy_eV_per_atom": -1.397, "energy_above_hull_meV_per_atom": 35, "band_gap_eV": 0.98, "gap_is_direct": false, "least_direct_gap_eV": 2.11, "density_g_per_cm3": 7.33, "volume_Å3_per_atom": 24.38, "magnetic_order_without_4f_moments": "none", "dimensions_of_bonding": 3, "is_polar": true, "nearest_neighbours_Å": {"Ho–Se": 2.82, "Ag–Se": 2.83}, "neighbours": {"Ag": "5 Se (2 at 2.83, 1 at 2.84 and 2 at 2.90 Å) [AgSe₅ square pyramid]", "Ho": "6 Se (2 at 2.82, 3 at 2.83 and 1 at 2.87 Å) [HoSe₆ octahedron, angles 85 to 95°]", "Se1": "3 Ho (2 at 2.82 and 1 at 2.87 Å) and 3 Ag (2 at 2.83 and 1 at 2.84 Å)", "Se2": "3 Ho at 2.83 Å and 2 Ag at 2.90 Å"}, "shortest_distances_of_other_pairs_Å": {"Ag–Ho": 3.86}, "lowest_mixture_of_other_formulas": [{"formula": "Ho2Se3", "space_group": "Fddd", "share_of_atoms": 0.625, "formation_energy_eV_per_atom": -2.196, "structure_is_from": "the Materials Project"}, {"formula": "Ag2Se", "space_group": "P2_12_12_1", "share_of_atoms": 0.375, "formation_energy_eV_per_atom": -0.132, "structure_is_from": "the Materials Project"}], "energy_above_that_mixture_meV_per_atom": 25}, "measured": ["Measured: density 7.42 g/cm³ (tetragonal, AgYbS2 type, X-ray)."], "notes_on_the_results": {"notes": ["Through its 5 Se, Ag shares edges with 6 Ho, and corners with 8 Ag (Ag–Se–Ag 95 to 171°) and 3 Ho. Through its 6 Se, Ho shares edges with 6 Ag and 4 Ho, and corners with 3 Ag and 4 Ho (Ho–Se–Ho 170 to 172°).", "The formation energy is relative to fcc Ag, hcp Ho (taken without spin, though weak 5d moments would lower that metal by about 20 meV per atom in r²SCAN with 4f frozen) and trigonal Se.", "The crystal lies 35 meV per atom above another structure of this formula, one built by analogy with a form of HoAgTe₂, in space group P-42_1m. That structure has a formation energy of −1.432 eV per atom and 24.2 Å³ per atom, and is listed with 8 atoms in its primitive cell. On its own mesh of k-points, that structure's gap is 1.4 eV in r²SCAN.", "The relaxed crystal is itself among the listed phases, one from the Materials Project, and the Materials Project or the COD lists a sample in its space group.", "No moments survive from a start with parallel spins.", "The band gap is indirect, from the zone-boundary point k = (0.5, 0.5, 0) to Γ. The least direct gap lies at Γ. Here k is in the reciprocal axes of the conventional cell."]}, "run_times": {"relaxation_and_ground_state": ["Our DFT code, r²SCAN single point, 2 runs (8 atoms): 11 s (75 k-points, spin-polarised) and 15 s (200 k-points) on 4 vCPUs (Intel Xeon 6975P-C).", "Our DFT code, r²SCAN relaxation (8 atoms, 75 k-points, 6 steps): 16 s on 4 vCPUs (AMD EPYC).", "Our DFT code, r²SCAN single point with band energies, 2 runs (8 atoms, 75 k-points): 5 s (bands at 7 k-points) and 13 s (bands at 35 k-points) on 4 vCPUs.", "Together these used 4.0 vCPU-minutes."]}}